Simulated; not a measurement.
{"formula": "KNiIrBr6", "space_group": "P312", "property": "magnetic ground state among collinear orders", "method": {"name": "r²SCAN+U+rVV10 (U = 2.4 eV on Ni)", "program": "dft", "known_error": "On oxides and halides with a U in our tests, it told rightly whether a magnet has a net moment or is an antiferromagnet in 158 of 184, missed measured ordered moments by 0.3 μB on average, and gave an order to 10 of 11 that really have none. Its competing phases and elements may have used any of our builds. Put on one zero, their energies agreed within 0.13 meV per atom in nine of ten, but about one magnetic run in fifty ended in another state."}, "notes": ["The moments are spins alone, and a site's is that within a sphere whose radius is about 0.4 of its atom's shortest bond.", "The values with spin–orbit coupling rest on a further run, with no atom moved and the spins started along c. All the others leave it out.", "In our tests on five chlorides and bromides, the gap in r²SCAN with a U was up to 1.5 eV too narrow.", "With spin–orbit coupling a gap in r²SCAN+U+rVV10 is usually too narrow, so it needn't be nearer the real one than the gap without."], "caution": "Some of these results are doubtful; see the notes after them.", "values": {"magnetic_order": "ferromagnetic", "kind_of_order_is_decided_in_this_method": false, "net_moment_μB_per_formula_unit": 2.0, "magnetisation_T": 0.088, "site_moments_μB": {"Ni": 1.64, "Br": 0.04}, "with_spin_orbit": {"sizes_of_spin_moments_μB": {"Ni": 1.63}, "net_spin_moment_μB_per_formula_unit": 2.0}, "without_it_on_the_same_k_points": {"sizes_of_spin_moments_μB": {"Ni": 1.64}, "net_spin_moment_μB_per_formula_unit": 2.0}, "list_of_orders": [{"order": "spins opposed in none of the Ni–Ni pairs at 6.50 Å and all at 7.23 Å", "energy_meV_per_magnetic_atom": -0.4}, {"order": "spins opposed in 2/3 of the Ni–Ni pairs at 6.50 Å and none at 7.23 Å", "energy_meV_per_magnetic_atom": -0.1}, {"order": "spins opposed in 2/3 of the Ni–Ni pairs at 6.50 Å and all at 7.23 Å", "energy_meV_per_magnetic_atom": 0.0}, {"order": "parallel spins", "energy_meV_per_magnetic_atom": 0}]}, "structure": {"cell": {"a": 6.502, "c": 7.226}, "sites": [["K", "1a", 0, 0, 0], ["Ni", "1d", "1/3", "2/3", 0.5], ["Ir", "1f", "2/3", "1/3", 0.5], ["Br", "6l", 0.3652, 0.0069, 0.3032]], "relaxed_in": "r²SCAN+U+rVV10 (U = 2.4 eV on Ni)", "starting_structure": "a calculated one from the Alexandria database"}, "ground_state": {"method": "r²SCAN+U+rVV10", "program": "dft", "energy_above_hull_meV_per_atom": 39}, "notes_on_the_results": {"notes": ["By their coarse meshes of k-points, the list's energies can be several meV off.", "The lowest orders that were compared lie within 1 meV per magnetic atom of each other, so in this method the crystal would order only below about 10 K, if at all, unless other pairs of spins couple more strongly.", "The magnetic order is undecided, since the lowest states are too close to rank with confidence. One of them has opposed spins and no net moment, and the values are for another.", "No state is clearly lower than this one, of those found from five collinear starts. The list's distances and energies, per Ni, are from rougher runs with fewer k-points, on the structure relaxed from parallel spins. With the full k-points, and relaxed only where that promised a gain, the best other state lies 0.2 meV per Ni lower. That is so slight that parallel spins are shown by convention. The gap depends on the order: in r²SCAN+U+rVV10 and on the same k-points, another state, with opposed spins and no net moment, has a gap that is 0.06 eV wider. The list leaves out the state without moments, which lies at +2089."]}}